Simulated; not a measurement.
{"formula": "HfNi4Sn", "space_group": "F-43m", "property": "magnetic moments under pressure", "method": {"name": "r²SCAN, from cells of slightly less and more volume with the shape and atoms relaxed, at 0 K", "program": "dft", "known_error": "In our tests of r²SCAN on three strongly magnetic metals, the net moment's fall with pressure was within 12% of the measured one in two of them, but three times too small in YFe₂, and in 29 crystals whose d ln m/d ln V was 1 or more, another meta-GGA found no magnetic order in half, and typically differed by a factor of two in the rest."}, "notes": ["The values leave out spin–orbit coupling."], "caution": "The crystal's structure or ground state is in some doubt; see the notes after the results.", "structure": {"cell": {"a": 6.841}, "sites": [["Hf", "4a", 0, 0, 0], ["Ni", "16e", 0.6254, 0.6254, 0.6254], ["Sn", "4c", 0.25, 0.25, 0.25]], "relaxed_in": "r²SCAN", "starting_structure": "a calculated one from the Alexandria database"}, "values": {"log_moment_slope_with_log_volume": 4.15, "hydrostatic_bulk_modulus_GPa": 188}, "ground_state": {"method": "r²SCAN", "program": "dft", "energy_above_hull_meV_per_atom": 56, "magnetic_order": "ferromagnetic", "kind_of_order_is_decided_in_this_method": false}, "notes_on_the_results": {"notes": ["With 2% less and more volume (steps of 0.02 in ln V), and the shape and atoms relaxed, in the same magnetic order, the pressure changes by +3.93 and −3.57 GPa, which is a bulk modulus of 188 GPa.", "The integral of the spin density's size, which is 0.13 μB per atom, changes by −7.89% when squeezed and by +8.70% when stretched, so d ln m/d ln V is 4.15. The net moment changes by −0.031 and +0.036 μB per formula unit.", "The remaining notes are on the crystal's structure and ground state.", "The magnetic order is undecided, since the lowest states are too close to rank with confidence. DFT often gives a metal weak moments that the real one lacks, so this one's may not be real."]}, "run_times": {"this_property": ["r²SCAN relaxation in a fixed cell, 3 runs (6 atoms, 10×10×10 k-mesh, spin-polarised): from 8 s (1 step) to 12 s (3 steps) on 16 vCPUs (AMD EPYC), summing to 31 s."]}}